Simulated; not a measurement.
{"formula": "Li2MnGeSe4", "space_group": "Pmn2_1", "property": "band gap", "method": {"name": "HSE06, without phonons or spin–orbit coupling", "program": "dft", "known_error": "In our tests on eight chalcogenides of divalent manganese, HSE06 missed the measured gap by 0.3 eV on average, and was about 1 eV too narrow in the one oxide."}, "notes": ["Whether the gap is direct is judged in the zone of the magnetic cell, which is twice as large as the crystal's primitive cell and folds its bands.", "Excitations within a partly filled d shell can absorb light far below this gap.", "The remaining notes are on the crystal's structure and ground state.", "The crystal lies 5 meV per atom above another structure of this formula, one built by analogy with a form of Li₂ZnGeSe₄, in space group Pc.", "r²SCAN can choose the wrong magnetic order, or give one to a crystal that really has none."], "structure": {"cell": {"a": 8.031, "b": 7.179, "c": 6.662}, "sites": [["Li", "4b", 0.2458, 0.1721, 0], ["Mn", "2a", 0, 0.3498, 0.4944], ["Ge", "2a", 0, 0.6676, 0.9992], ["Se", "2a", 0, 0.3596, 0.877], ["Se", "2a", 0, 0.6761, 0.3543], ["Se", "4b", 0.2387, 0.8302, 0.8831]], "relaxed_in": "r²SCAN", "starting_structure": "a calculated one from the Alexandria database"}, "values": {"band_gap_eV": 2.62, "gap_type": "indirect", "least_direct_gap_eV": 2.65}, "ground_state": {"method": "r²SCAN", "program": "dft", "energy_above_hull_meV_per_atom": 5, "band_gap_eV": 1.88, "magnetic_order": "antiferromagnetic"}, "run_times": {"this_property": ["HSE06 single point with band energies (32 atoms, 12 k-points, bands at 6 k-points, spin-polarised): 4.6 min on 32 vCPUs (Intel Xeon)."]}}